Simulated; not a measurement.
{"formula": "MgHg4Se5", "space_group": "I-4m2", "property": "surface energy and work function", "of": {"face": "(1 0 1)", "terminations": ["Hg, with Se at 0.22 Å and Hg at 0.83 Å beneath it as cut", "Se, with Hg at 0.22 Å, Se at 0.87 Å and Mg at 1.07 Å beneath it as cut"]}, "method": {"name": "r²SCAN+rVV10 on a slab", "program": "dft", "known_error": "In our r²SCAN tests, work functions were 0.2 eV too low on average and up to 0.7 (37 faces of 16 crystals), and five elements' mean surface energies within 21% of measurement; compounds' are untested."}, "notes": ["The surface stress is rough: in our test on one face of a metal, it went from 0.8 to 1.9 N/m with the mesh and the thickness.", "The cut breaks 6.0 Hg–Se (2.66 to 2.67 Å) and 1.5 Mg–Se (2.57 Å) bonds per nm², for the two new faces together.", "The slab's two sides differ, so its energy and stress are their means, and any pair of numbers is in the order of the terminations.", "The slab is bare and stoichiometric. A learned potential (PET-OMat) chose its cut and starting positions, from which r²SCAN+rVV10 relaxed it, with its middle held. A reconstruction may have been missed, and no other thickness was tried.", "The values leave out spin–orbit coupling."], "caution": "Some of these results are doubtful; see the notes after them.", "values": {"mean_surface_energy_J_per_m2": 0.41, "work_function_eV": null, "mean_tensile_surface_stress_averaged_over_directions_N_per_m": 0.2, "outer_atoms_move_out_from_slab_middle_A": [{"Hg": -0.62}, {"Se": 0.09}]}, "structure": {"cell": {"a": 4.322, "c": 30.379}, "sites": [["Mg", "2a", 0, 0, 0], ["Hg", "4e", 0, 0, 0.199], ["Hg", "4e", 0, 0, 0.403], ["Se", "2c", 0, 0.5, 0.25], ["Se", "4f", 0, 0.5, 0.0457], ["Se", "4f", 0, 0.5, 0.6481]], "relaxed_in": "r²SCAN+rVV10", "starting_structure": "a calculated one, made by putting other elements into a structure from the Materials Project or the Crystallography Open Database and relaxing it with the learned potential PET-OMat", "slab": {"atoms": 30, "thickness_A": 12.8, "surface_cell": {"a": 4.32, "b": 15.49, "gamma": 98.0}}}, "ground_state": {"method": "r²SCAN+rVV10", "program": "dft", "energy_above_hull_meV_per_atom": 31, "magnetic_order": "none"}, "notes_on_the_results": {"notes": ["The crystal has next to no gap, but the slab has one of 0.30 eV, and its Fermi level is taken at the middle of that. So its levels are unreliable, and aren't given as values.", "Another cut of this face gives 0.41 J/m², as the mean of its two sides.", "The remaining notes are on the crystal's structure and ground state.", "The ground state's bands, in r²SCAN+rVV10, touch or overlap only slightly, and that functional can close a real gap."]}, "run_times": {"this_property": ["The learned potential PET-OMat, first guess at the structure, which DFT may not use (10 atoms): 8 s on 4 vCPUs (Intel Xeon).", "The learned potential PET-OMat, screening and relaxations of candidate slabs, 3 runs (at most 112 atoms): from 62 s (1 face) to 6.8 min (14 faces) on 16 vCPUs (AMD EPYC), summing to 9.4 min.", "r²SCAN+rVV10 relaxation in a fixed cell, 6 runs (cell with vacuum): from 44 s (20 atoms, 36 k-points, 5 steps) to 2.6 min (30 atoms, 27 k-points, 6 steps) on 16 vCPUs (AMD EPYC), summing to 12 min.", "r²SCAN+rVV10 single point, 9 runs: from 41 s (20 atoms, 81 k-points, cell with vacuum) to 1.9 min (30 atoms, 52 k-points, cell with vacuum) on 16 vCPUs (AMD EPYC), summing to 14 min.", "r²SCAN+rVV10 single point with band energies, 4 runs (cell with vacuum): from 53 s (20 atoms, 81 k-points, bands at 20 k-points) to 2.8 min (30 atoms, 52 k-points, bands at 24 k-points) on 16 vCPUs (AMD EPYC), summing to 7.1 min.", "Together these used 11 vCPU-hours.", "These runs were for 6 cuts of its faces together."]}}